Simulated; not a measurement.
{"formula": "ZrAu2", "space_group": "I4/mmm", "property": "a calculation that gave no result", "of": "relaxed structure and ground state", "method": {"name": "OFR2", "program": "VASP 6.6.1", "in_general": "The crystal is relaxed with density functional theory in VASP, a plane-wave PAW code, using OFR2, a meta-GGA functional that takes the density's Laplacian in place of the orbitals' kinetic energy, with spin. DFT starts from a learned potential's guess (PET-MAD or PET-OMat) where that lies near the starting structure, and from the starting structure too where the guess goes far. A few collinear magnetic orders are tried wherever a moment survives, and the relaxation keeps the starting symmetry unless such an order lowers it. All this is at 0 K, for perfectly ordered crystals, without zero-point energy, spin–orbit coupling, a Hubbard U or long-range dispersion forces. VASP gives the energies, forces and stresses, and our own optimiser moves the atoms and the cell, with the stress corrected for the finite cutoff. In our tests 14 of 17 magnets with up to four atoms gave a result, for 4 to 38 core-hours each, and most larger ones hadn't after three hours on 16 CPUs. Its stress missed its energy's slope by enough to move the volumes of elemental H, Mn and Fe by 4 to 5%, and its forces on Zr were noisy by up to 0.08 eV/Å. Two elements that it doesn't take here converged in it to energies that seem too low by over 0.1 eV per atom, and a compound could do the same."}, "notes": ["Its times may leave out other runs that it had begun."], "structure": {"relaxed_in": null, "starting_structure": "a calculated one from the Materials Project", "before_relaxation": {"space_group": "I4/mmm", "cell": {"a": 3.57, "c": 8.831}, "sites": [["Zr", "2a", 0, 0, 0], ["Au", "4e", 0, 0, 0.3317]]}}, "notes_on_the_results": {"notes": ["The electrons did not reach self-consistency."]}, "run_times": {"this_calculation": ["VASP, OFR2 single point (3 atoms, 75 k-points, spin-polarised, light settings): 9.0 min on 4 vCPUs (Intel Xeon).", "The learned potential PET-OMat, finite-difference Hessian to precondition DFT's relaxation (3 atoms): 9 s on 4 vCPUs (AMD EPYC).", "VASP, OFR2 relaxation, with its SCF unconverged, 2 runs (3 atoms, 400 k-points, spin-polarised): 24 to 25 min each on 16 vCPUs (AMD EPYC).", "VASP, check of an input that wasn't run, unfinished: 2 s on 16 vCPUs (AMD EPYC).", "Together these used 14 vCPU-hours."]}}